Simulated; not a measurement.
{"formula": "KHg(OCN)3", "space_group": "Pnma", "property": "Bader charges", "method": {"name": "r²SCAN, with Bader's analysis of the density", "program": "our DFT code", "known_error": "In our tests on over 100 crystals, our DFT code's and VASP's mean charges of an element differed by 0.01 e in the median, and by about 0.3 e at most, in perchlorates, where our DFT code's match a calculation with all the electrons."}, "notes": ["Sites are numbered by element in the order of the structure's list, and are given only where an element's atoms differ by 0.05 e or more.", "A Bader charge is not an oxidation state: in a salt it's usually smaller, and in an alloy it also counts how the atoms share the space.", "Our own script averages the atoms' charges, and gives any maximum of the density on a bond between two like atoms of a non-metal or metalloid to those atoms.", "The values leave out spin–orbit coupling.", "The remaining notes are on the crystal's structure and ground state.", "The gap in r²SCAN is typically 20 to 30% too narrow, by our tests."], "structure": {"cell": {"a": 10.394, "b": 3.963, "c": 17.456}, "sites": [["K", "4c", 0.09, 0.25, 0.1616], ["Hg", "4c", 0.1494, 0.25, 0.5364], ["C", "4c", 0.1269, 0.25, 0.371], ["C", "4c", 0.1204, 0.25, 0.9664], ["C", "4c", 0.1192, 0.25, 0.7013], ["O", "4c", 0.029, 0.25, 0.9245], ["O", "4c", 0.0406, 0.25, 0.7505], ["O", "4c", 0.1876, 0.25, 0.3136], ["N", "4c", 0.06, 0.25, 0.4275], ["N", "4c", 0.2028, 0.25, 0.6536], ["N", "4c", 0.2104, 0.25, 0.009]], "relaxed_in": "r²SCAN", "starting_structure": "a measured one from the Crystallography Open Database"}, "values": {"mean_charges_e": {"K": 0.9, "Hg": 1.08, "C": 2.03, "O": -1.26, "N": -1.43}, "charges_of_unlike_sites_e": {"N1": -1.41, "N2": -1.42, "N3": -1.47}, "mean_basin_volumes_Å3": {"K": 19.7, "Hg": 20.7, "C": 6.6, "O": 20.2, "N": 18.3}}, "ground_state": {"method": "r²SCAN", "program": "our DFT code", "energy_above_hull_meV_per_atom": 191, "magnetic_order": "none"}, "notes_on_the_results": {"notes": ["The basins leave out 2% of the cell, where the density is under 0.001 electrons per bohr³."]}, "run_times": {"this_property": ["Our DFT code, r²SCAN single point with Bader charges (44 atoms, 60 k-points): 22 s on 16 vCPUs (AMD EPYC)."]}}